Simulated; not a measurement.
{"material": "amorphous SiO₂/largely crystalline HfO₂ with an oxide layer of 50% La and 50% Nb, at 10.9×10¹⁴ cations/cm²", "family": "thinner and thicker dipole layers between amorphous silica and largely crystalline hafnia", "design": {"dopant": "La", "codopant": "Nb", "share": 50, "cations": 12}, "added_cations_1e14_per_cm2": {"La": 5.44, "Nb": 5.44}, "method": "Learned potentials made this structure. NEP89 quenched the two films, and PET-MAD relaxed them, and then, with every mass set to 25 u, melted the middle of the stack at 5000 K, held it at 3200 K for 4.5 ps, cooled it to 1400 K in 9 ps and then to 100 K, and relaxed it. r²SCAN at 500 eV (PAW, Γ point, dipole correction) then relaxed it for up to 12 steps, towards 0.12 eV/Å. Atoms tagged 0 stayed where the potentials put them, and those tagged 2 moved as one body. The undoped stacks' and crystalline oxides' values were calculated beforehand in the DFT code, with the same PAW files. A threshold shift is the vacuum step of a blank, which is the same stack with a layer of HfO₂, less this stack's. The blank's layer has as many cations as this one. What HSE06 adds to the blank is taken from a blank with eight. No cell was tested for whether bonds still join the silica to the hafnia.", "check_against_measurements": "At this dose the method failed its check. With La, Al and Y, mean shifts from the blank were 0.37 V off, where predicting no shift gives 0.29, though the three came out in the measured order. From the stack with no layer, which wasn't the check's zero, they were 0.20 V off. The measured values were interpolated or scaled from other doses, and the other elements and quantities are unchecked at this one. Measured with La alone, in other stacks: −55 mV for each 10¹⁴/cm² (Suarez-Segovia et al., IEEE Electron Device Letters), and −0.35 V from a cap of unknown dose (Sato et al., VLSI Symposium 2008). No measured shift was compared for Nb.", "limits": "There is no silicon channel, gate metal or fixed charge, and the layer was put at the interface by hand. The potentials have no explicit long-range electrostatics. PET-MAD's energies favour large dipoles more than r²SCAN's do, so it probably exaggerates differences between layers. The slab's free faces can set its gap. The melt's height is fixed by an assumed volume for each oxide, which the added thickness mostly repeats.", "note": "This is one small glass. Its step scatters from glass to glass by 0.6 to 1.2 V, depending on the layer, so only the mean of many is a prediction. A state's shares are as the DFT code divides it among the atoms, and another division would give other shares.", "zero_of_the_shifts": "The blank only adds HfO₂ to HfO₂, which should shift nothing, yet its vacuum step lies 0.41 ± 0.05 V from that of the stack with no layer, for an unknown cause. So the zero of these shifts is unsure by about that much, and those from the blank were mostly more negative than the measured ones.", "threshold_shift_of_all_cells_V": {"mean": -0.447, "standard_error": 0.075, "cells": 128, "mean_from_the_stack_with_no_layer": -0.037}, "r2SCAN": {"vacuum_step_hafnia_less_silica_eV": -1.33, "slab_gap_eV": 3.407, "highest_filled_state_shares": {"O": 0.95, "Si": 0.0, "Hf": 0.03, "La": 0.01, "Nb": 0.01}, "lowest_empty_state_shares": {"O": 0.31, "Si": 0.0, "Hf": 0.06, "La": 0.03, "Nb": 0.6}, "threshold_shift_V": 0.184, "largest_force_left_eV_per_angstrom": 1.255, "dopants": {"La": {"effective_coordination_number": 5.5, "oxygen_bond_angstrom": 2.429, "share_of_its_oxygens_on_Si": 0.29, "share_of_its_oxygens_on_Hf": 0.42}, "Nb": {"effective_coordination_number": 4.76, "oxygen_bond_angstrom": 1.922, "share_of_its_oxygens_on_Si": 0.11, "share_of_its_oxygens_on_Hf": 0.54}}, "Si_O_Si_bridges": 44, "oxygens_on_one_Si": 8, "O_O_bonds": 0}, "structure_from_the_learned_potentials": {"cell_angstrom": [10.5, 10.5, 31.0], "elements": "O Si Si O O Si Si O O Si O O Si O O O O O Si O O O O O O O O O Si O O Si O O O Si Si O O O Si O O O Si O O Si O O Si Si Si O Si O O O O Si O O Si Si Si O Si Si O O O O O O Hf O Hf Hf O O O O Hf Hf O Hf O O O O O O Hf Hf O O Hf Hf O O Hf O O Hf Hf O O O O Hf Hf O O Hf O O Hf O O O O O Hf O O Hf O Hf O Hf O O O O Hf O O O Hf O O O O Hf O La O O O O O O La O O O O O O La La La Nb O Nb O Nb La O Nb Nb O Nb O O O O O O O", "tags": "011101000001011010001111010101010000000011110111101000111001010111011001112211222121221112221211221122122221111211211122121212111222221211221121111111111111111111111111111111111111", "positions_angstrom": [[0.079, 10.281, 7.608], [9.224, 2.076, 10.869], [6.97, 5.676, 10.736], [0.953, 3.648, 9.728], [1.404, 2.57, 7.404], [6.835, 3.248, 9.081], [5.028, 10.358, 6.972], [2.867, 2.865, 5.294], [10.083, 4.404, 7.628], [9.795, 4.608, 6.016], [2.537, 8.238, 8.376], [8.295, 2.85, 9.764], [1.362, 2.436, 5.783], [9.476, 4.624, 13.835], [4.424, 0.348, 10.94], [9.0, 10.304, 5.449], [8.743, 8.68, 11.953], [5.268, 10.115, 8.552], [1.043, 3.939, 8.204], [8.203, 4.44, 5.665], [8.721, 9.18, 9.24], [7.698, 7.028, 10.196], [0.256, 2.356, 11.649], [0.798, 8.974, 10.197], [4.459, 1.349, 6.669], [8.798, 9.853, 14.181], [0.972, 0.906, 5.392], [4.435, 8.238, 10.236], [0.024, 10.211, 5.971], [5.611, 3.217, 15.165], [4.045, 9.175, 6.439], [4.603, 1.992, 11.054], [6.815, 3.069, 7.448], [0.403, 8.743, 5.449], [2.076, 5.134, 7.809], [9.358, 0.05, 8.66], [3.682, 5.298, 8.031], [0.218, 3.483, 5.256], [10.279, 6.094, 5.566], [7.656, 1.917, 5.33], [4.242, 6.72, 10.75], [0.485, 6.729, 12.67], [6.614, 8.358, 13.719], [2.978, 2.44, 10.967], [0.621, 7.326, 6.19], [3.88, 5.6, 9.616], [5.583, 6.195, 11.45], [5.152, 9.677, 10.096], [6.624, 9.473, 10.727], [2.228, 7.192, 5.979], [10.124, 6.088, 13.932], [4.264, 2.882, 6.14], [7.805, 0.562, 6.194], [8.265, 0.832, 7.739], [8.187, 8.476, 13.55], [5.576, 2.437, 9.775], [6.636, 4.827, 9.383], [6.435, 10.212, 6.19], [4.238, 3.925, 7.398], [1.563, 6.144, 11.609], [4.31, 6.599, 7.278], [1.138, 6.468, 10.075], [3.308, 7.849, 6.988], [1.57, 3.202, 11.126], [1.116, 7.822, 9.103], [9.855, 0.846, 9.972], [7.058, 3.302, 5.877], [7.935, 8.571, 10.505], [3.037, 6.792, 11.843], [5.545, 3.432, 5.261], [0.199, 7.421, 7.774], [8.385, 1.616, 12.119], [0.586, 5.88, 20.286], [1.764, 1.775, 16.482], [4.303, 3.857, 24.218], [0.422, 3.86, 25.693], [5.399, 9.095, 21.612], [1.52, 9.075, 18.503], [5.719, 5.612, 23.736], [3.189, 5.607, 23.93], [2.863, 0.356, 25.741], [0.737, 5.826, 15.139], [6.967, 2.106, 25.319], [9.095, 5.537, 21.209], [8.44, 5.607, 23.931], [6.968, 9.106, 25.319], [7.028, 10.412, 21.667], [9.618, 0.27, 22.008], [1.755, 1.856, 21.096], [8.113, 7.355, 25.743], [5.672, 3.86, 25.691], [5.716, 2.11, 23.733], [1.877, 2.218, 18.474], [1.718, 9.104, 25.32], [6.723, 3.621, 18.392], [1.671, 6.94, 17.519], [1.718, 5.606, 25.321], [4.305, 7.357, 24.22], [9.106, 4.541, 19.465], [9.783, 3.789, 22.094], [1.718, 2.106, 25.319], [0.422, 0.36, 25.692], [0.203, 8.966, 19.992], [9.555, 3.857, 24.219], [9.554, 7.358, 24.219], [0.421, 7.361, 25.695], [0.467, 2.111, 23.735], [6.836, 7.62, 21.641], [6.425, 7.332, 17.775], [0.086, 5.432, 18.354], [5.738, 5.839, 21.657], [3.19, 9.106, 23.931], [0.601, 1.034, 14.161], [6.832, 1.869, 21.678], [8.113, 0.356, 25.741], [7.896, 9.469, 19.308], [4.817, 4.132, 18.628], [4.442, 3.917, 22.114], [2.863, 7.354, 25.743], [3.189, 2.109, 23.93], [9.443, 6.735, 17.398], [8.44, 9.108, 23.931], [8.713, 8.993, 21.051], [2.864, 3.856, 25.744], [4.26, 2.403, 17.431], [9.554, 0.358, 24.218], [5.182, 9.026, 19.637], [3.642, 2.225, 21.388], [4.242, 7.413, 22.102], [4.303, 0.358, 24.218], [5.671, 0.361, 25.692], [0.469, 5.611, 23.736], [8.44, 2.108, 23.929], [5.671, 7.36, 25.694], [4.45, 7.482, 18.428], [0.468, 9.11, 23.735], [3.272, 3.272, 19.615], [2.793, 7.96, 19.595], [6.968, 5.606, 25.32], [5.718, 9.11, 23.736], [7.256, 4.627, 21.489], [4.295, 0.364, 22.091], [8.114, 3.856, 25.743], [10.305, 2.012, 21.289], [6.236, 0.15, 15.739], [5.608, 0.274, 18.174], [1.697, 4.56, 11.99], [8.588, 7.127, 19.866], [7.902, 1.259, 17.614], [9.419, 3.787, 17.15], [5.446, 1.953, 20.299], [10.489, 2.176, 19.169], [1.565, 7.507, 21.553], [1.496, 4.236, 17.555], [4.217, 8.937, 17.08], [3.662, 0.788, 14.95], [4.094, 5.533, 17.395], [7.767, 4.841, 11.802], [2.162, 9.392, 13.871], [4.627, 8.906, 14.653], [0.399, 10.005, 12.147], [7.264, 3.268, 13.344], [4.003, 2.592, 15.545], [8.626, 1.967, 15.101], [8.139, 7.892, 18.123], [3.407, 6.939, 15.149], [8.062, 0.316, 15.756], [0.211, 3.24, 15.232], [9.649, 7.383, 22.116], [1.744, 0.118, 15.247], [2.435, 5.844, 16.161], [8.492, 9.256, 16.797], [8.459, 2.898, 18.469], [4.976, 5.788, 19.802], [8.297, 2.137, 20.425], [5.222, 2.504, 12.415], [2.818, 4.003, 15.179], [2.447, 0.312, 18.766], [0.965, 9.596, 16.597], [9.01, 7.231, 14.185]]}, "structure_after_r2SCAN": {"cell_angstrom": [10.5, 10.5, 31.0], "elements": "O Si Si O O Si Si O O Si O O Si O O O O O Si O O O O O O O O O Si O O Si O O O Si Si O O O Si O O O Si O O Si O O Si Si Si O Si O O O O Si O O Si Si Si O Si Si O O O O O O Hf O Hf Hf O O O O Hf Hf O Hf O O O O O O Hf Hf O O Hf Hf O O Hf O O Hf Hf O O O O Hf Hf O O Hf O O Hf O O O O O Hf O O Hf O Hf O Hf O O O O Hf O O O Hf O O O O Hf O La O O O O O O La O O O O O O La La La Nb O Nb O Nb La O Nb Nb O Nb O O O O O O O", "tags": "011101000001011010001111010101010000000011110111101000111001010111011001112211222121221112221211221122122221111211211122121212111222221211221121111111111111111111111111111111111111", "positions_angstrom": [[0.079, 10.281, 7.608], [9.156, 2.092, 10.831], [7.0, 5.742, 10.579], [1.029, 3.616, 9.718], [1.404, 2.57, 7.404], [6.822, 3.262, 9.092], [5.028, 10.358, 6.972], [2.867, 2.865, 5.294], [10.083, 4.404, 7.628], [9.795, 4.608, 6.016], [2.537, 8.238, 8.376], [8.312, 2.868, 9.66], [1.362, 2.436, 5.783], [9.594, 4.825, 13.762], [4.542, 0.392, 11.045], [9.0, 10.304, 5.449], [8.835, 8.486, 11.748], [5.268, 10.115, 8.552], [1.043, 3.939, 8.204], [8.203, 4.44, 5.665], [8.747, 9.14, 9.109], [7.515, 7.115, 9.913], [0.135, 2.46, 11.653], [0.803, 8.968, 10.13], [4.459, 1.349, 6.669], [8.896, 9.973, 13.739], [0.972, 0.906, 5.392], [4.512, 8.287, 10.306], [0.024, 10.211, 5.971], [6.029, 3.54, 14.938], [4.045, 9.175, 6.439], [4.57, 2.031, 11.256], [6.815, 3.069, 7.448], [0.403, 8.743, 5.449], [2.076, 5.134, 7.809], [9.358, 0.05, 8.66], [3.682, 5.298, 8.031], [0.218, 3.483, 5.256], [10.279, 6.094, 5.566], [7.656, 1.917, 5.33], [4.303, 6.732, 10.728], [0.59, 6.895, 12.578], [6.788, 8.238, 13.527], [2.931, 2.411, 11.119], [0.621, 7.326, 6.19], [3.9, 5.62, 9.603], [5.633, 6.142, 11.406], [5.224, 9.731, 10.116], [6.728, 9.578, 10.677], [2.228, 7.192, 5.979], [10.325, 6.246, 13.904], [4.264, 2.882, 6.14], [7.805, 0.562, 6.194], [8.265, 0.832, 7.739], [8.337, 8.489, 13.35], [5.6, 2.576, 10.054], [6.611, 4.846, 9.281], [6.435, 10.212, 6.19], [4.238, 3.925, 7.398], [1.616, 6.167, 11.561], [4.31, 6.599, 7.278], [1.175, 6.447, 10.032], [3.308, 7.849, 6.988], [1.515, 3.209, 11.16], [1.123, 7.805, 9.076], [9.794, 0.815, 10.017], [7.058, 3.302, 5.877], [7.952, 8.571, 10.371], [3.097, 6.77, 11.804], [5.545, 3.432, 5.261], [0.199, 7.421, 7.774], [8.165, 1.775, 12.007], [1.174, 5.698, 19.901], [1.922, 1.827, 16.184], [5.075, 3.895, 23.79], [1.193, 3.898, 25.265], [6.407, 8.952, 21.169], [2.514, 9.092, 18.121], [6.491, 5.65, 23.307], [3.961, 5.645, 23.502], [3.635, 0.394, 25.313], [1.066, 5.848, 14.907], [7.739, 2.144, 24.891], [9.566, 5.64, 20.812], [9.212, 5.646, 23.503], [7.74, 9.144, 24.891], [7.905, 10.337, 21.242], [10.457, 0.359, 21.584], [2.43, 1.932, 20.635], [8.884, 7.394, 25.314], [6.444, 3.898, 25.262], [6.488, 2.148, 23.305], [2.447, 2.389, 18.061], [2.49, 9.143, 24.892], [7.238, 3.643, 17.851], [2.028, 7.012, 17.204], [2.49, 5.644, 24.893], [5.076, 7.396, 23.792], [9.46, 4.623, 19.083], [10.462, 3.929, 21.674], [2.49, 2.144, 24.891], [1.194, 0.398, 25.264], [1.24, 9.04, 19.722], [10.327, 3.895, 23.791], [10.326, 7.397, 23.791], [1.193, 7.4, 25.267], [1.239, 2.149, 23.307], [7.582, 7.315, 21.049], [7.089, 7.647, 17.381], [0.454, 5.496, 17.982], [6.312, 5.666, 21.198], [3.962, 9.144, 23.503], [0.816, 1.006, 13.945], [7.377, 1.714, 21.248], [8.885, 0.394, 25.313], [8.948, 9.541, 18.888], [5.342, 4.155, 17.92], [5.076, 3.923, 21.672], [3.634, 7.392, 25.315], [3.961, 2.147, 23.502], [9.837, 6.656, 16.764], [9.211, 9.146, 23.502], [9.921, 9.112, 20.516], [3.636, 3.894, 25.316], [4.511, 2.579, 16.772], [10.325, 0.396, 23.789], [5.865, 9.122, 19.261], [4.323, 2.229, 20.892], [5.028, 7.403, 21.684], [5.075, 0.396, 23.79], [6.443, 0.4, 25.263], [1.241, 5.65, 23.308], [9.212, 2.146, 23.501], [6.443, 7.398, 25.266], [5.235, 7.441, 18.156], [1.24, 9.148, 23.307], [3.974, 3.344, 19.152], [3.554, 7.745, 19.243], [7.74, 5.644, 24.892], [6.49, 9.148, 23.308], [7.864, 4.525, 21.166], [5.264, 0.489, 21.665], [8.886, 3.894, 25.315], [10.971, 2.157, 20.891], [6.585, 0.141, 15.462], [5.671, 0.422, 17.726], [1.655, 4.585, 12.002], [9.644, 7.201, 19.275], [8.351, 1.285, 17.283], [9.984, 3.754, 16.854], [6.086, 1.914, 19.752], [11.091, 2.319, 18.828], [2.344, 7.147, 21.139], [2.042, 4.367, 17.238], [4.411, 8.85, 16.91], [3.949, 0.742, 14.811], [4.598, 5.745, 16.93], [7.957, 5.01, 11.576], [2.394, 9.444, 13.613], [4.847, 8.959, 14.373], [0.508, 9.848, 12.152], [7.63, 3.59, 13.301], [4.466, 2.722, 14.757], [8.929, 2.109, 14.782], [8.897, 8.063, 17.605], [3.675, 6.991, 14.738], [8.407, 0.453, 15.451], [0.585, 3.293, 14.84], [10.39, 7.413, 21.691], [2.061, 0.186, 15.035], [2.812, 5.932, 15.897], [9.207, 9.431, 16.281], [8.945, 2.9, 18.166], [5.678, 5.694, 19.273], [8.91, 2.158, 20.074], [4.96, 2.538, 12.768], [3.178, 4.042, 14.754], [3.309, 0.484, 18.351], [1.53, 9.58, 16.421], [9.255, 7.422, 14.175]]}, "run_times": ["melt and quench of 2 cells with the learned potential PET-MAD, 64 runs (180 atoms): 2,250 to 5,180 s each on 4 vCPUs (AMD EPYC, Intel Xeon).", "r²SCAN relaxation, 128 runs (180 atoms): 137 to 967 s each on 16 vCPUs (AMD EPYC, Intel Xeon).", "HSE06 single point, 4 runs (180 atoms): 591 to 1,078 s each on 16 vCPUs (AMD EPYC, Intel Xeon)."]}